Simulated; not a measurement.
{"formula": "RbK5H6", "space_group": "C2/m", "property": "relaxed structure and formation energy", "method": {"name": "r²SCAN", "program": "dft", "known_error": "On compounds other than oxides and halides in our tests, it missed measured formation enthalpies by 0.06 eV per atom and volumes by 1.6% on average. Its competing phases and elements may have used any of our builds. Put on one zero, their energies agreed within 0.13 meV per atom in nine of ten, but about one magnetic run in fifty ended in another state."}, "notes": ["A learned potential took the relaxation's first steps, and DFT finished it. No distortion of lower symmetry was looked for, except any that an order of spins or orbitals brings, so the crystal may be unstable against one.", "The hull is built from a list of measured and predicted phases of these elements, in the same method. Most of those were relaxed by a learned potential and then loosely by DFT, which in a few left the potential's cell as it was.", "The formation energy leaves out zero-point energy, which matters with so much hydrogen.", "A label such as K1 counts that element's sites, in the structure's order.", "The formation energy is relative to bcc Rb, bcc K and H₂ molecules.", "Our list of phases has no other structure of this formula, so none was compared.", "The gap in r²SCAN is typically 20 to 30% too narrow, by our tests."], "structure": {"cell": {"a": 7.004, "b": 12.133, "c": 7, "beta": 109.48}, "sites": [["Rb", "2a", 0, 0, 0], ["K", "2d", 0, 0.5, 0.5], ["K", "4g", 0, 0.3334, 0], ["K", "4h", 0, 0.1676, 0.5], ["H", "4i", 0.2569, 0, 0.7437], ["H", "8j", 0.2442, 0.3288, 0.747]], "relaxed_in": "r²SCAN", "before_relaxation": {"source": "a calculated one from the Alexandria database", "space_group": "C2/m", "cell": {"a": 6.976, "b": 12.084, "c": 6.968, "beta": 109.43}, "sites": [["Rb", "2a", 0, 0, 0], ["K", "2d", 0, 0.5, 0.5], ["K", "4g", 0, 0.3334, 0], ["K", "4h", 0, 0.1679, 0.5], ["H", "4i", 0.2565, 0, 0.7439], ["H", "8j", 0.2446, 0.329, 0.7471]]}}, "values": {"formation_energy_eV_per_atom": -0.283, "energy_above_hull_meV_per_atom": 3, "cohesive_energy_eV_per_atom": 1.87, "band_gap_eV": 3.75, "gap_is_direct": true, "least_direct_gap_eV": 3.75, "density_g_per_cm3": 1.7, "volume_Å3_per_atom": 23.37, "magnetic_order": "none", "dimensions_of_bonding": 3, "is_polar": false, "nearest_neighbours_Å": {"K–H": 2.78, "Rb–H": 2.92}, "neighbours": {"Rb": "6 H (4 at 2.92 and 2 at 2.93 Å) [RbH₆ octahedron]", "K1": "6 H (2 at 2.78 and 4 at 2.87 Å) [KH₆ octahedron]", "K2": "6 H (2 at 2.84, 2 at 2.85 and 2 at 2.86 Å) [KH₆ octahedron]", "K3": "6 H (2 at 2.79 and 4 at 2.87 Å) [KH₆ octahedron]", "H1": "5 K (1 at 2.78, 2 at 2.86 and 2 at 2.87 Å) and 1 Rb at 2.93 Å", "H2": "5 K at 2.79 to 2.87 Å and 1 Rb at 2.92 Å"}, "lowest_mixture_of_other_formulas": [{"formula": "KH", "space_group": "Fm-3m", "share_of_atoms": 0.833, "formation_energy_eV_per_atom": -0.292, "structure_is_from": "the Materials Project"}, {"formula": "RbH", "space_group": "Fm-3m", "share_of_atoms": 0.167, "formation_energy_eV_per_atom": -0.257, "structure_is_from": "the Materials Project"}], "energy_above_that_mixture_meV_per_atom": 3}, "notes_on_the_results": {"notes": ["The relaxed crystal is itself among the listed phases, one from Alexandria.", "No moments survive from a start with parallel spins.", "The band gap is direct, at Γ. The valence bands are as high at the zone-boundary point k = (0, 1, 0), to within 0.01 eV. Here k is in the reciprocal axes of the conventional cell."]}, "run_times": {"relaxation_and_ground_state": ["The learned potential PET-MAD, first guess at the structure, which DFT may not use (12 atoms): 11 s on 4 vCPUs (AMD EPYC).", "r²SCAN single point, 2 runs (12 atoms): 25 s (135 k-points) and 27 s (36 k-points, spin-polarised) on 4 vCPUs (Intel Xeon).", "r²SCAN relaxation (12 atoms, 36 k-points, 4 steps): 27 s on 4 vCPUs (Intel Xeon).", "r²SCAN single point with band energies (12 atoms, 36 k-points, bands at 64 k-points): 5 s on 16 vCPUs (Intel Xeon).", "r²SCAN single point with band energies (12 atoms, 36 k-points, bands at 25 k-points): 18 s on 4 vCPUs (Intel Xeon).", "Together these used 8.5 vCPU-minutes."]}}